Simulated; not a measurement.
{"formula": "FrNpSe2", "space_group": "P6_3/mmc", "property": "electric field gradients and quadrupole couplings", "method": {"name": "r²SCAN+rVV10", "program": "dft", "known_error": "In our tests on 74 crystals, none a known magnet or with a U, 83 quadrupole couplings lay typically 10% from the measured ones, but small ones can be far off, and in four salts with nearly degenerate d orbitals Fe's Mössbauer splittings were mostly 1.6 to 3 times too large."}, "notes": ["The gradients are for atoms at rest. Vzz is the tensor's principal value of largest size.", "Spin–orbit coupling is left out, which can move the gradients at and beside Np. In our tests it moved some heavy elements' by next to nothing, and Bi's in Bi₂Se₃ by over half.", "We haven't compared a gradient at Fr with measurement, so the known error doesn't cover it.", "The gradients are those of the magnetic state, whose order, uneven filling of the orbitals or slight distortion can give a site a gradient or an asymmetry that the structure's symmetry forbids. Where it makes a site's atoms differ, the largest is given.", "The remaining notes are on the crystal's structure and ground state.", "Nearly all the compounds of Fr from which the hull is built are copies of like elements' compounds, so a missing competing phase is likelier than usual.", "A partly filled 5f shell has several states in r²SCAN, and a calculation can end in one that is up to 0.1 eV per atom above the lowest, with another gap and another ranking of the magnetic orders.", "The ground state's moments on neptunium are the spins alone, without the orbital moments that spin–orbit coupling brings. The real moments on neptunium, and their order, may be quite different, or they may vanish.", "r²SCAN puts the filled 5f levels of neptunium too high and the empty ones too low, so the real gap may be much wider than r²SCAN's.", "The ground state's two gaps alone don't show whether spin–orbit coupling has inverted the bands.", "With spin–orbit coupling a gap in r²SCAN+rVV10 is usually too narrow, unless the bands are inverted, so it needn't be nearer the real one than the gap without.", "r²SCAN+rVV10 can choose the wrong magnetic order, or give one to a crystal that really has none."], "caution": "The crystal's structure or ground state is in some doubt; see the notes after the results.", "structure": {"cell": {"a": 4.349, "c": 16.968}, "sites": [["Fr", "2c", "1/3", "2/3", 0.25], ["Np", "2a", 0, 0, 0], ["Se", "4f", "1/3", "2/3", 0.5933]], "relaxed_in": "r²SCAN+rVV10", "starting_structure": "a guess, made by putting other elements into another crystal's structure, with its cell estimated from like compounds, by learned potentials and a fit to DFT's volumes"}, "values": {"sites": {"Fr": {"Vzz_1e21_V_per_m2": -35.4, "asymmetry": 0.03, "Vzz_axis": "along c"}, "Np": {"Vzz_1e21_V_per_m2": null}, "Se": {"Vzz_1e21_V_per_m2": -0.57, "asymmetry": 0.67}}}, "ground_state": {"method": "r²SCAN+rVV10", "program": "dft", "energy_above_hull_meV_per_atom": 0, "magnetic_order": "antiferromagnetic"}, "notes_on_the_results": {"notes": ["In 10²¹ V/m², Vzz comes out as +10.8 (asymmetry 0.28) at Np. That isn't given as a value, since the f shell may be partly filled, and this calculation can't be relied on for which of its orbitals are filled.", "The remaining notes are on the crystal's structure and ground state.", "A distortion to a lower symmetry shifts atoms by up to 0.01 Å, which is averaged out in the structure that is given."]}, "run_times": {"this_property": ["r²SCAN+rVV10 single point with electric field gradients (8 atoms, 324 k-points, spin-polarised): 80 s on 16 vCPUs (AMD EPYC)."]}}